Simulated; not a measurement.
{"formula": "Cs2HgSnI4", "space_group": "C2/m", "property": "relaxed structure and formation energy", "method": {"name": "r²SCAN+rVV10", "program": "our DFT code"}, "notes": ["A learned potential took the relaxation's first steps, and DFT finished it. No distortion of lower symmetry was looked for, except any that an order of spins or orbitals brings, so the crystal may be unstable against one.", "The values with spin–orbit coupling rest on a further run, with no atom moved. All the others leave it out. In our tests on six compounds, our DFT code and VASP differed by 0.01 eV per atom on average in the coupling's effect on the formation energy.", "The hull is built from a list of measured and predicted phases of these elements, in the same method. Most of those were relaxed by a learned potential and then loosely by DFT, which in a few left the potential's cell as it was.", "A label such as I1 counts that element's sites, in the structure's order.", "Our list of phases has no other structure of this formula, so none was compared.", "The gap of a halide in r²SCAN+rVV10 is typically 25 to 35% too narrow, by our tests.", "With spin–orbit coupling a gap in r²SCAN+rVV10 is usually too narrow, so it needn't be nearer the real one than the gap without."], "structure": {"cell": {"a": 14.446, "b": 4.969, "c": 10.336, "beta": 107.87}, "sites": [["Cs", "4i", 0.3126, 0, 0.7987], ["Hg", "2a", 0, 0, 0], ["Sn", "2d", 0, 0.5, 0.5], ["I", "4i", 0.1256, 0, 0.443], ["I", "4i", 0.3837, 0, 0.1868]], "relaxed_in": "r²SCAN+rVV10", "before_relaxation": {"source": "a calculated one from the Alexandria database", "space_group": "C2/m", "cell": {"a": 15.976, "b": 5.003, "c": 10.364, "beta": 109.03}, "sites": [["Cs", "4i", 0.2997, 0, 0.7902], ["Hg", "2a", 0, 0, 0], ["Sn", "2d", 0, 0.5, 0.5], ["I", "4i", 0.114, 0, 0.4353], ["I", "4i", 0.3767, 0, 0.1891]]}}, "values": {"formation_energy_eV_per_atom": -1.04, "energy_above_hull_meV_per_atom": 80, "cohesive_energy_eV_per_atom": 2.49, "band_gap_eV": 2.05, "gap_is_direct": false, "least_direct_gap_eV": 2.34, "density_g_per_cm3": 5.14, "volume_Å3_per_atom": 44.13, "magnetic_order": "none", "formation_energy_with_spin_orbit_eV_per_atom": -1.016, "band_gap_with_spin_orbit_eV": 1.92, "least_direct_gap_with_spin_orbit_eV": 2.16, "dimensions_of_bonding": 3, "is_polar": false, "nearest_neighbours_Å": {"Sn–I": 3.16, "Cs–Hg": 3.79}, "neighbours": {"Cs": "2 Hg at 3.79 Å and 7 I (6 at 3.81 to 3.84 and 1 at 4.34 Å)", "Hg": "4 Cs at 3.79 Å", "Sn": "6 I (2 at 3.16 and 4 at 3.24 Å) [SnI₆ octahedron, angles 80 to 100°]", "I1": "2 Sn at 3.24 Å (100° apart) and 3 Cs (2 at 3.82 and 1 at 3.84 Å)", "I2": "1 Sn at 3.16 Å and 4 Cs (2 at 3.81, 1 at 3.82 and 1 at 4.34 Å)"}, "lowest_mixture_of_other_formulas": [{"formula": "CsSnI3", "space_group": "Pnma", "share_of_atoms": 0.625, "formation_energy_eV_per_atom": -1.071, "structure_is_from": "the Materials Project"}, {"formula": "CsI", "space_group": "Pm-3m", "share_of_atoms": 0.25, "formation_energy_eV_per_atom": -1.802, "structure_is_from": "the Materials Project"}, {"formula": "Hg", "share_of_atoms": 0.125}], "energy_above_that_mixture_meV_per_atom": 80}, "notes_on_the_results": {"notes": ["Through its 6 I, Sn shares edges with 2 Sn. That count leaves out Cs and Hg.", "The formation energy is relative to bcc Cs, solid Hg, grey Sn and solid I₂.", "No moments survive from a start with parallel spins.", "The band gap is indirect, from a point near k = (0, 0.36, 0) to the zone-boundary point k = (1, 0, 0). The least direct gap lies at the zone-boundary point k = (1, 0, 0). Here k is in the reciprocal axes of the conventional cell."], "on_the_method": {"known_error": "On compounds with a large volume per atom in our tests, it missed measured formation enthalpies by 0.06 eV per atom and volumes by 1.7% on average. Its competing phases and elements may have used any of our builds. Put on one zero, their energies agreed within 0.13 meV per atom in nine of ten, but about one magnetic run in fifty ended in another state."}}, "run_times": {"relaxation_and_ground_state": ["The learned potential PET-MAD, first guess at the structure, which DFT may not use (8 atoms): 16 s on 4 vCPUs (Intel Xeon).", "Our DFT code, r²SCAN+rVV10 single point, 2 runs (8 atoms): 14 s (25 k-points) and 32 s (30 k-points, spin-polarised) on 4 vCPUs (Intel Xeon).", "Our DFT code, r²SCAN+rVV10 relaxation, 2 runs (8 atoms): 12 s (30 k-points, 7 steps) and 14 s (120 k-points, 2 steps) on 16 vCPUs (Intel Xeon).", "Our DFT code, r²SCAN+rVV10 single point with band energies (8 atoms, 30 k-points, bands at 66 k-points): 14 s on 16 vCPUs (Intel Xeon).", "Our DFT code, r²SCAN+rVV10 single point with band energies (8 atoms, 30 k-points, bands at 14 k-points): 20 s on 4 vCPUs (Intel Xeon).", "Our DFT code, r²SCAN+rVV10+SOC single point with band energies, 2 runs (8 atoms, 25 k-points): 15 s (bands at 12 k-points) and 15 s (with a search for the band edges over many further k-points) on 16 vCPUs (Intel Xeon).", "Together these used 24 vCPU-minutes."]}}